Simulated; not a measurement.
{"series": "Guests making the same hops into vacancies of amorphous Ni₅₀Zr₅₀: hop 3, between sites of Zr", "what_changes": "the guest", "about": "These values are gathered from the members' own records, and the series may have further members that aren't given here. A pair of members is compared in the methods that have both. The methods disagree on it if two put it in opposite orders, each by more than any stated margin, and it's otherwise too close to tell if one is within that margin. Signs are counted likewise. A percentage is null where the mean size is within the margin. Agreement between methods doesn't show that they're right.", "quantities": [{"quantity": "the energy of putting the guest on that site, against both elements, in eV", "methods_and_checks": ["Plane-wave PAW DFT, on paths that a learned potential proposed, in cells of 100 to 120 atoms that learned potentials quenched. The other methods are single points on them, and PBEsol's and RPBE's are scaled to their own volumes. This missed its check. In 14 cases in glasses of metals alone, changes between guests in the main method's mean activation over the host's own atom were set against those in measured activation energies of diffusion (Hahn et al., 1987; Dörner and Mehrer, 1991; Sharma et al., 1994; Faupel et al., 2003). They were off by a mean of 0.28 eV, or 99% of their measured size, and 3 of the 6 over 0.3 eV had the right sign. No barrier, binding, substitution energy or vacancy's energy was checked by itself. Sites differ, and one guest's barriers in one host scatter by a median 60% of their mean."], "members": [{"member": "Li", "r²SCAN": 0.64, "PBEsol": 0.68, "RPBE": 0.56}, {"member": "Be", "r²SCAN": 0.35, "PBEsol": 0.39, "RPBE": 0.38}, {"member": "B", "note": "With no vacancy beside it, the guest slid 1.2 Å off the site.", "r²SCAN": 0.07, "PBEsol": 0.22, "RPBE": 0.21}, {"member": "Na", "r²SCAN": 2.01, "PBEsol": 2.13, "RPBE": 1.99}, {"member": "Mg", "r²SCAN": 0.4, "PBEsol": 0.47, "RPBE": 0.36}, {"member": "Al", "r²SCAN": -0.69, "PBEsol": -0.58, "RPBE": -0.59}, {"member": "Si", "r²SCAN": -0.76, "PBEsol": -0.82, "RPBE": -0.61}, {"member": "P", "r²SCAN": -1.26, "PBEsol": -1.26, "RPBE": -0.95}, {"member": "V", "r²SCAN": 0.23, "PBEsol": 0.53, "RPBE": 0.4}, {"member": "Cr"}, {"member": "Mn"}, {"member": "Fe"}, {"member": "Co"}, {"member": "Ni", "r²SCAN": -0.08, "PBEsol": -0.14, "RPBE": -0.15}, {"member": "Cu", "r²SCAN": 0.19, "PBEsol": 0.21, "RPBE": 0.16}, {"member": "Zn", "r²SCAN": -0.13, "PBEsol": -0.06, "RPBE": -0.06}, {"member": "Ga", "r²SCAN": -0.62, "PBEsol": -0.57, "RPBE": -0.48}, {"member": "Ge", "r²SCAN": -0.58, "PBEsol": -0.64, "RPBE": -0.46}, {"member": "Y", "r²SCAN": 0.62, "PBEsol": 0.58, "RPBE": 0.56}, {"member": "Nb", "r²SCAN": 0.27, "PBEsol": 0.28, "RPBE": 0.28}, {"member": "Mo", "r²SCAN": 0.51, "PBEsol": 0.48, "RPBE": 0.49}, {"member": "Ru", "r²SCAN": -0.37, "PBEsol": -0.26, "RPBE": -0.3}, {"member": "Rh", "r²SCAN": -0.96, "PBEsol": -0.86, "RPBE": -0.88}, {"member": "Pd", "r²SCAN": -0.76, "PBEsol": -0.77, "RPBE": -0.74}, {"member": "Ag", "r²SCAN": 0.44, "PBEsol": 0.37, "RPBE": 0.42}, {"member": "In", "r²SCAN": -0.12, "PBEsol": 0.0, "RPBE": 0.12}, {"member": "Sn", "r²SCAN": -0.46, "PBEsol": -0.36, "RPBE": -0.27}, {"member": "Sb", "r²SCAN": -0.46, "PBEsol": -0.44, "RPBE": -0.29}, {"member": "La", "r²SCAN": 1.15, "PBEsol": 1.04, "RPBE": 1.09}, {"member": "Hf", "r²SCAN": -0.05, "PBEsol": -0.03, "RPBE": -0.03}, {"member": "Ta", "r²SCAN": 0.31, "PBEsol": 0.31, "RPBE": 0.3}, {"member": "W", "r²SCAN": 0.8, "PBEsol": 0.73, "RPBE": 0.76}, {"member": "Re", "r²SCAN": 0.25, "PBEsol": 0.31, "RPBE": 0.32}, {"member": "Ir", "r²SCAN": -1.15, "PBEsol": -0.98, "RPBE": -1.02}, {"member": "Pt", "r²SCAN": -1.55, "PBEsol": -1.41, "RPBE": -1.41}, {"member": "Au", "r²SCAN": -0.57, "PBEsol": -0.55, "RPBE": -0.5}, {"member": "Bi", "r²SCAN": 0.52, "PBEsol": 0.49, "RPBE": 0.63}]}, {"quantity": "the guest's binding to the vacancy, positive where they attract, in eV", "methods_and_checks": ["Plane-wave PAW DFT, on paths that a learned potential proposed, in cells of 100 to 120 atoms that learned potentials quenched. The other methods are single points on them, and PBEsol's and RPBE's are scaled to their own volumes. This missed its check. In 14 cases in glasses of metals alone, changes between guests in the main method's mean activation over the host's own atom were set against those in measured activation energies of diffusion (Hahn et al., 1987; Dörner and Mehrer, 1991; Sharma et al., 1994; Faupel et al., 2003). They were off by a mean of 0.28 eV, or 99% of their measured size, and 3 of the 6 over 0.3 eV had the right sign. No barrier, binding, substitution energy or vacancy's energy was checked by itself. Sites differ, and one guest's barriers in one host scatter by a median 60% of their mean."], "members": [{"member": "Li", "r²SCAN": -0.15, "PBEsol": -0.15, "RPBE": -0.1}, {"member": "Be", "note": "The vacancy didn't stay open beside this guest."}, {"member": "B", "note": "The vacancy didn't stay open beside this guest."}, {"member": "Na", "note": "The pair falls from its start with hardly any barrier, so that is no resting place."}, {"member": "Mg", "r²SCAN": -0.12, "PBEsol": -0.09, "RPBE": -0.07}, {"member": "Al", "r²SCAN": -0.2, "PBEsol": -0.17, "RPBE": -0.15}, {"member": "Si", "note": "The vacancy didn't stay open beside this guest."}, {"member": "P", "note": "The vacancy didn't stay open beside this guest."}, {"member": "V", "r²SCAN": -0.17, "PBEsol": -0.13, "RPBE": -0.12}, {"member": "Cr"}, {"member": "Mn"}, {"member": "Fe"}, {"member": "Co"}, {"member": "Ni", "note": "The vacancy didn't stay open beside this guest."}, {"member": "Cu", "note": "This start is only metastable, as a much lower minimum lies close to it."}, {"member": "Zn", "r²SCAN": -0.15, "PBEsol": -0.15, "RPBE": -0.1}, {"member": "Ga", "note": "The vacancy didn't stay open beside this guest."}, {"member": "Ge", "note": "The vacancy didn't stay open beside this guest."}, {"member": "Y", "note": "The pair falls from its start with hardly any barrier, so that is no resting place."}, {"member": "Nb", "r²SCAN": -0.11, "PBEsol": -0.1, "RPBE": -0.08}, {"member": "Mo", "r²SCAN": -0.12, "PBEsol": -0.13, "RPBE": -0.09}, {"member": "Ru", "r²SCAN": -0.18, "PBEsol": -0.2, "RPBE": -0.15}, {"member": "Rh", "r²SCAN": -0.24, "PBEsol": -0.26, "RPBE": -0.2}, {"member": "Pd", "r²SCAN": -0.28, "PBEsol": -0.27, "RPBE": -0.21}, {"member": "Ag", "r²SCAN": -0.17, "PBEsol": -0.18, "RPBE": -0.11}, {"member": "In", "r²SCAN": -0.08, "PBEsol": -0.07, "RPBE": -0.03}, {"member": "Sn", "r²SCAN": -0.07, "PBEsol": -0.06, "RPBE": -0.03}, {"member": "Sb", "r²SCAN": -0.01, "PBEsol": 0.0, "RPBE": 0.02}, {"member": "La", "note": "The guest's places with and without the vacancy are 2.0 Å apart, so the difference between two sites would count as binding."}, {"member": "Hf", "r²SCAN": -0.05, "PBEsol": -0.03, "RPBE": -0.04}, {"member": "Ta", "r²SCAN": -0.13, "PBEsol": -0.11, "RPBE": -0.1}, {"member": "W", "note": "The vacancy didn't stay open beside this guest."}, {"member": "Re", "note": "Its record lists a doubt.", "r²SCAN": -0.12, "PBEsol": -0.14, "RPBE": -0.1}, {"member": "Ir", "note": "Its record lists a doubt.", "r²SCAN": -0.23, "PBEsol": -0.24, "RPBE": -0.19}, {"member": "Pt", "r²SCAN": -0.28, "PBEsol": -0.28, "RPBE": -0.22}, {"member": "Au", "r²SCAN": -0.2, "PBEsol": -0.21, "RPBE": -0.14}, {"member": "Bi", "r²SCAN": 0.07, "PBEsol": 0.07, "RPBE": 0.1}]}, {"quantity": "the hop's barrier, in eV", "methods_and_checks": ["Plane-wave PAW DFT, on paths that a learned potential proposed, in cells of 100 to 120 atoms that learned potentials quenched. The other methods are single points on them, and PBEsol's and RPBE's are scaled to their own volumes. This missed its check. In 14 cases in glasses of metals alone, changes between guests in the main method's mean activation over the host's own atom were set against those in measured activation energies of diffusion (Hahn et al., 1987; Dörner and Mehrer, 1991; Sharma et al., 1994; Faupel et al., 2003). They were off by a mean of 0.28 eV, or 99% of their measured size, and 3 of the 6 over 0.3 eV had the right sign. No barrier, binding, substitution energy or vacancy's energy was checked by itself. Sites differ, and one guest's barriers in one host scatter by a median 60% of their mean."], "members": [{"member": "Li", "r²SCAN": 0.07, "PBEsol": 0.11, "RPBE": 0.13}, {"member": "Be", "note": "Beside this guest, a host atom (Zr) moved into the vacancy, so the guest doesn't make this hop."}, {"member": "B", "note": "Beside this guest, a host atom (Zr) moved into the vacancy, so the guest doesn't make this hop."}, {"member": "Na", "note": "The guest hardly rests at its start, as its path rises by under 0.05 eV, on the band or in the single points."}, {"member": "Mg", "r²SCAN": 0.06, "PBEsol": 0.08, "RPBE": 0.12}, {"member": "Al", "r²SCAN": 0.23, "PBEsol": 0.23, "RPBE": 0.28}, {"member": "Si", "note": "Beside this guest, a host atom (Zr) moved into the vacancy, so the guest doesn't make this hop."}, {"member": "P", "note": "Beside this guest, a host atom (Zr) moved into the vacancy, so the guest doesn't make this hop."}, {"member": "V", "r²SCAN": 0.55, "PBEsol": 0.68, "RPBE": 0.64}, {"member": "Cr"}, {"member": "Mn"}, {"member": "Fe"}, {"member": "Co"}, {"member": "Ni", "note": "Beside this guest, a host atom (Zr) moved into the vacancy, so the guest doesn't make this hop."}, {"member": "Cu", "note": "This start is only metastable, as a much lower minimum lies close to it."}, {"member": "Zn", "r²SCAN": 0.26, "PBEsol": 0.3, "RPBE": 0.31}, {"member": "Ga", "note": "Beside this guest, a host atom (Zr) moved into the vacancy, so the guest doesn't make this hop."}, {"member": "Ge", "note": "Beside this guest, a host atom (Zr) moved into the vacancy, so the guest doesn't make this hop."}, {"member": "Y", "note": "The guest hardly rests at its start, as its path rises by under 0.05 eV, on the band or in the single points."}, {"member": "Zr", "r²SCAN": 0.14, "PBEsol": 0.2, "RPBE": 0.16}, {"member": "Nb", "r²SCAN": 0.58, "PBEsol": 0.64, "RPBE": 0.61}, {"member": "Mo", "r²SCAN": 0.94, "PBEsol": 0.94, "RPBE": 0.96}, {"member": "Ru", "r²SCAN": 0.9, "PBEsol": 0.91, "RPBE": 0.92}, {"member": "Rh", "r²SCAN": 0.68, "PBEsol": 0.74, "RPBE": 0.72}, {"member": "Pd", "r²SCAN": 0.45, "PBEsol": 0.53, "RPBE": 0.52}, {"member": "Ag", "r²SCAN": 0.28, "PBEsol": 0.36, "RPBE": 0.36}, {"member": "In", "r²SCAN": 0.15, "PBEsol": 0.18, "RPBE": 0.21}, {"member": "Sn", "r²SCAN": 0.19, "PBEsol": 0.21, "RPBE": 0.26}, {"member": "Sb", "r²SCAN": 0.22, "PBEsol": 0.26, "RPBE": 0.3}, {"member": "La", "note": "From both sites the guest relaxed to within 1 Å of one place, so it makes no hop between them."}, {"member": "Hf", "r²SCAN": 0.14, "PBEsol": 0.2, "RPBE": 0.16}, {"member": "Ta", "r²SCAN": 0.6, "PBEsol": 0.65, "RPBE": 0.62}, {"member": "W", "note": "Beside this guest, a host atom (Ni) moved into the vacancy, so the guest doesn't make this hop."}, {"member": "Re", "note": "Its record lists a doubt.", "r²SCAN": 1.04, "PBEsol": 1.05, "RPBE": 1.05}, {"member": "Ir", "note": "Its record lists a doubt.", "r²SCAN": 0.79, "PBEsol": 0.87, "RPBE": 0.82}, {"member": "Pt", "r²SCAN": 0.59, "PBEsol": 0.67, "RPBE": 0.65}, {"member": "Au", "r²SCAN": 0.41, "PBEsol": 0.49, "RPBE": 0.49}, {"member": "Bi", "r²SCAN": 0.13, "PBEsol": 0.16, "RPBE": 0.21}]}, {"quantity": "the energy of forming the vacancy beside the guest and making the hop, over that for the host's own atom, in eV", "methods_and_checks": ["Plane-wave PAW DFT, on paths that a learned potential proposed, in cells of 100 to 120 atoms that learned potentials quenched. The other methods are single points on them, and PBEsol's and RPBE's are scaled to their own volumes. This missed its check. In 14 cases in glasses of metals alone, changes between guests in the main method's mean activation over the host's own atom were set against those in measured activation energies of diffusion (Hahn et al., 1987; Dörner and Mehrer, 1991; Sharma et al., 1994; Faupel et al., 2003). They were off by a mean of 0.28 eV, or 99% of their measured size, and 3 of the 6 over 0.3 eV had the right sign. No barrier, binding, substitution energy or vacancy's energy was checked by itself. Sites differ, and one guest's barriers in one host scatter by a median 60% of their mean."], "members": [{"member": "Li", "r²SCAN": 0.07, "PBEsol": 0.05, "RPBE": 0.07}, {"member": "Be", "note": "Beside this guest, a host atom (Zr) moved into the vacancy, so the guest doesn't make this hop."}, {"member": "B", "note": "Beside this guest, a host atom (Zr) moved into the vacancy, so the guest doesn't make this hop."}, {"member": "Na", "note": "The guest hardly rests at its start, as its path rises by under 0.05 eV, on the band or in the single points."}, {"member": "Mg", "r²SCAN": 0.04, "PBEsol": -0.02, "RPBE": 0.03}, {"member": "Al", "r²SCAN": 0.29, "PBEsol": 0.19, "RPBE": 0.27}, {"member": "Si", "note": "Beside this guest, a host atom (Zr) moved into the vacancy, so the guest doesn't make this hop."}, {"member": "P", "note": "Beside this guest, a host atom (Zr) moved into the vacancy, so the guest doesn't make this hop."}, {"member": "V", "r²SCAN": 0.57, "PBEsol": 0.61, "RPBE": 0.6}, {"member": "Cr"}, {"member": "Mn"}, {"member": "Fe"}, {"member": "Co"}, {"member": "Ni", "note": "Beside this guest, a host atom (Zr) moved into the vacancy, so the guest doesn't make this hop."}, {"member": "Cu", "note": "This start is only metastable, as a much lower minimum lies close to it."}, {"member": "Zn", "r²SCAN": 0.27, "PBEsol": 0.24, "RPBE": 0.26}, {"member": "Ga", "note": "Beside this guest, a host atom (Zr) moved into the vacancy, so the guest doesn't make this hop."}, {"member": "Ge", "note": "Beside this guest, a host atom (Zr) moved into the vacancy, so the guest doesn't make this hop."}, {"member": "Y", "note": "The guest hardly rests at its start, as its path rises by under 0.05 eV, on the band or in the single points."}, {"member": "Nb", "r²SCAN": 0.55, "PBEsol": 0.54, "RPBE": 0.54}, {"member": "Mo", "r²SCAN": 0.92, "PBEsol": 0.87, "RPBE": 0.89}, {"member": "Ru", "r²SCAN": 0.94, "PBEsol": 0.91, "RPBE": 0.9}, {"member": "Rh", "r²SCAN": 0.78, "PBEsol": 0.8, "RPBE": 0.76}, {"member": "Pd", "r²SCAN": 0.58, "PBEsol": 0.6, "RPBE": 0.57}, {"member": "Ag", "r²SCAN": 0.31, "PBEsol": 0.33, "RPBE": 0.31}, {"member": "In", "r²SCAN": 0.09, "PBEsol": 0.05, "RPBE": 0.08}, {"member": "Sn", "r²SCAN": 0.12, "PBEsol": 0.07, "RPBE": 0.12}, {"member": "Sb", "r²SCAN": 0.09, "PBEsol": 0.06, "RPBE": 0.13}, {"member": "La", "note": "From both sites the guest relaxed to within 1 Å of one place, so it makes no hop between them."}, {"member": "Hf", "r²SCAN": 0.05, "PBEsol": 0.04, "RPBE": 0.04}, {"member": "Ta", "r²SCAN": 0.58, "PBEsol": 0.56, "RPBE": 0.57}, {"member": "W", "note": "Beside this guest, a host atom (Ni) moved into the vacancy, so the guest doesn't make this hop."}, {"member": "Re", "note": "Its record lists a doubt.", "r²SCAN": 1.02, "PBEsol": 0.99, "RPBE": 0.99}, {"member": "Ir", "note": "Its record lists a doubt.", "r²SCAN": 0.87, "PBEsol": 0.91, "RPBE": 0.85}, {"member": "Pt", "r²SCAN": 0.73, "PBEsol": 0.75, "RPBE": 0.71}, {"member": "Au", "r²SCAN": 0.47, "PBEsol": 0.5, "RPBE": 0.47}, {"member": "Bi", "r²SCAN": -0.08, "PBEsol": -0.11, "RPBE": -0.05}]}]}